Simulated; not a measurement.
{"formula": "La5Ga2Sn5", "space_group": "C2/m", "property": "Bader charges", "method": {"name": "r²SCAN, with Bader's analysis of the density", "program": "our DFT code", "known_error": "In our tests on over 100 crystals, our DFT code's and VASP's mean charges of an element differed by 0.01 e in the median, and by about 0.3 e at most, in perchlorates, where our DFT code's match a calculation with all the electrons."}, "notes": ["Sites are numbered by element in the order of the structure's list, and are given only where an element's atoms differ by 0.05 e or more.", "A Bader charge is not an oxidation state: in a salt it's usually smaller, and in an alloy it also counts how the atoms share the space.", "Our own script averages the atoms' charges, and gives any maximum of the density on a bond between two like atoms of a non-metal or metalloid to those atoms.", "Electrons between the atoms, as in an electride, count as an atom's unless the density has a maximum there.", "The values leave out spin–orbit coupling."], "values": {"mean_charges_e": {"La": 1.37, "Ga": -0.66, "Sn": -1.11}, "charges_of_unlike_sites_e": {"La1": 1.44, "La2": 1.35, "La3": 1.36, "Sn1": -0.93, "Sn2": -0.97, "Sn3": -1.33}, "mean_basin_volumes_Å3": {"La": 25.6, "Ga": 23.6, "Sn": 35.9}}, "structure": {"cell": {"a": 16.42, "b": 4.498, "c": 12.748, "beta": 131.09}, "sites": [["La", "2a", 0, 0, 0], ["La", "4i", 0.1106, 0, 0.4229], ["La", "4i", 0.1945, 0, 0.8237], ["Ga", "4i", 0.3558, 0, 0.7286], ["Sn", "2d", 0, 0.5, 0.5], ["Sn", "4i", 0.2525, 0, 0.3114], ["Sn", "4i", 0.4333, 0, 0.1357]], "relaxed_in": "r²SCAN", "starting_structure": "a calculated one from the Alexandria database"}, "ground_state": {"method": "r²SCAN", "program": "our DFT code", "energy_above_hull_meV_per_atom": 51, "magnetic_order": "none"}, "run_times": {"this_property": ["Our DFT code, r²SCAN single point with Bader charges (12 atoms, 300 k-points): 23 s on 16 vCPUs (AMD EPYC)."]}}